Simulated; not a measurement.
{"formula": "Er2CuGe6", "space_group": "Amm2", "property": "optical response and colour of a metal", "method": {"name": "r²SCAN", "program": "our DFT code", "known_error": "In our tests on 21 metals, its reflectance near 633 nm missed the measured one by 4 percentage points in the median, but by 19 to 28 in copper, TiN and AuAl₂, and in an earlier test by 38 in VN."}, "notes": ["The spectrum is that of independent particles, without local fields or spin–orbit coupling. The free electrons' damping isn't calculated, but taken as 0.1 eV. The transitions between bands are smeared by 0.1 eV, and their lifetimes, which would smooth peaks and dips, are left out.", "A reflectance is a flat surface's at normal incidence, and the colour is that of its mirror reflection in daylight. They and ε are means over polarisations. The film is free-standing and has that mean ε, and the sunlight is AM1.5G. The sphere is far smaller than the wavelength, and a value for a range is a mean over photon energy.", "The 4f electrons of Er are held in the core, so every transition from or to them is missing.", "The lowest plasmon is taken as the first energy at which ε₁ rises through zero with an ε₂ under 2, or under 5 if that zero is sharp. The strongest peak of energy loss can lie far higher. Over 8 eV ε₁ often grazes zero, so the plasmon can be many eV wide, and another zero could have counted. Its energy hasn't been tested against measurement.", "The remaining notes are on the crystal's structure and ground state.", "Er is calculated as trivalent, with its 4f electrons held in the core, so their moment and levels are left out. Its PAW file is pslibrary's, regenerated with an added f projector that was set by agreement with VASP."], "structure": {"cell": {"a": 4.056, "b": 3.985, "c": 21.166}, "sites": [["Er", "2a", 0, 0, 0], ["Er", "2a", 0, 0, 0.3351], ["Cu", "2b", 0.5, 0, 0.5557], ["Ge", "2a", 0, 0, 0.6158], ["Ge", "2a", 0, 0, 0.7321], ["Ge", "2b", 0.5, 0, 0.1165], ["Ge", "2b", 0.5, 0, 0.2332], ["Ge", "2b", 0.5, 0, 0.4473], ["Ge", "2b", 0.5, 0, 0.8752]], "relaxed_in": "r²SCAN", "starting_structure": "a calculated one from the Materials Project"}, "values": {"unscreened_plasma_energy_of_free_electrons_eV": 4.02, "least_unscreened_plasma_energy_over_polarisations_eV": 2.95, "polarisation_of_plasmon_and_onset": "along b", "lowest_plasmon_eV": 16.23, "interband_onset_eV": null, "reflectance_percent": {"450 nm": 60, "550 nm": 63, "633 nm": 64, "650 nm": 64}, "permittivity_at_633_nm": {"ε1": -5.4, "ε2": 24}, "interband_ε2": {"0.5 eV": 81, "0.75 eV": 76, "1 eV": 53, "1.25 eV": 35, "1.5 eV": 31, "2 eV": 24, "3 eV": 16, "5 eV": 8.6}, "plasmonic_quality_−ε1/ε2_at_633_nm": 0.22, "colour_CIELAB": {"L*": 83, "a*": 0, "b*": 2, "C*": 2}, "sunlight_absorbed_by_an_opaque_piece_percent": 35, "daylight_through_a_10_nm_film_percent": 20, "width_of_hyperbolic_range_eV": 0.0, "absorption_of_a_small_sphere_in_water_um2_per_um3": {"400 to 700 nm": 12, "700 to 1350 nm": 3.4}, "mean_interband_ε2_from_800_to_2500_nm": 53}, "ground_state": {"method": "r²SCAN", "program": "our DFT code", "energy_above_hull_meV_per_atom": 69, "magnetic_order_without_4f_moments": "none"}, "notes_on_the_results": {"notes": ["The free electrons' plasma energy is 4.02 eV (4.3 along a, 4.6 along b and 2.9 along c). The plasmon is given for light polarised along b, where the crystal conducts best. With the transitions between bands, the lowest plasmon lies at 16.23 eV, where that polarisation's ε₁ rises through zero and ε₂, with the free electrons' part, is 0.26.", "For light polarised along b, the ε₂ of the transitions between bands is already over 1 at 0.3 eV, the lowest energy that is looked at, so no onset is given. A clear window, in which it stays under 1 just above the plasmon, is looked for only where the plasmon lies under 5 eV.", "At 633 nm, by axis, ε is −16 + 23i along a, −15 + 28i along b and 14 + 22i along c. Depending on the polarisation, it reflects 71% along a, 70% along b and 51% along c, a contrast of 20 points.", "The absorption of a small sphere of it in water has no strong, clear peak between 0.5 and 5 eV, but rises to 60 μm² per μm³ by 5 eV. The sphere's plasmon needs ε₁ near −3.5 and a small ε₂.", "From 0.45 eV to 3.26 eV, ε₁ is negative for one polarisation and positive for another. But to count as hyperbolic it has to be larger in size than ε₂ in both, and no such range is 0.05 eV wide. Within that stretch it comes nearest at 1.37 eV, where ε is −22 + 33i along a, −14 + 40i along b and 15 + 23i along c."]}, "run_times": {"this_property": ["Our DFT code, r²SCAN single point with independent-particle optics (9 atoms, 432 k-points, 60 empty bands): 27 min on 4 vCPUs (AMD EPYC)."]}}